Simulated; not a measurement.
{"formula": "Ba2V5O8(PO4)4", "space_group": "Cm", "property": "electric field gradients and quadrupole couplings", "method": {"name": "r²SCAN+U (U = 1 eV on V)", "program": "dft", "known_error": "In our tests on 74 crystals, none a known magnet or with a U, 83 quadrupole couplings lay typically 10% from the measured ones, but small ones can be far off, and in four salts with nearly degenerate d orbitals Fe's Mössbauer splittings were mostly 1.6 to 3 times too large."}, "notes": ["The gradients are for atoms at rest. Vzz is the tensor's principal value of largest size. A coupling is the size of eQVzz/h, for the isotope's tabulated quadrupole moment Q (Stone, IAEA, INDC(NDS)-0833, 2021). A site's number counts its element's sites in the structure's order.", "The gradients are those of the magnetic state, whose order, uneven filling of the orbitals or slight distortion can give a site a gradient or an asymmetry that the structure's symmetry forbids. Where it makes a site's atoms differ, the largest is given. An NQR line leaves out the hyperfine field of that order, which would split it.", "The remaining notes are on the crystal's structure and ground state.", "r²SCAN+U can choose the wrong magnetic order, or give one to a crystal that really has none.", "A U can give moments to a compound with one d electron that really has none, as it does the metal SrVO₃, and VO₂, whose ions really pair."], "caution": "Some of these results are doubtful; see the notes after them.", "structure": {"cell": {"a": 12.336, "b": 23.038, "c": 7.667, "beta": 113.87}, "sites": [["Ba", "2a", -0.0013, 0, 0.0001], ["Ba", "2a", 0.1482, 0, 0.5806], ["Ba", "4b", 0.0461, 0.2517, 0.5362], ["V", "2a", 0.3501, 0, 0.2072], ["V", "2a", 0.6929, 0, 0.8264], ["V", "4b", 0.226, 0.1884, 0.2724], ["V", "4b", 0.2415, 0.3616, 0.3308], ["V", "4b", 0.3383, 0.1444, 0.7345], ["V", "4b", 0.3559, 0.3177, 0.7991], ["P", "4b", 0.1116, 0.1325, 0.854], ["P", "4b", 0.1183, 0.37, 0.8495], ["P", "4b", 0.4533, 0.128, 0.219], ["P", "4b", 0.472, 0.3683, 0.2219], ["O", "2a", 0.2401, 0, 0.2743], ["O", "2a", 0.2939, 0, 0.9782], ["O", "2a", 0.779, 0, 0.714], ["O", "2a", 0.7828, 0, 0.0473], ["O", "4b", 0.0007, 0.3373, 0.7607], ["O", "4b", 0.0094, 0.1785, 0.8023], ["O", "4b", 0.0212, 0.0732, 0.2969], ["O", "4b", 0.0672, 0.1798, 0.2688], ["O", "4b", 0.0655, 0.0731, 0.7813], ["O", "4b", 0.0829, 0.3507, 0.321], ["O", "4b", 0.1032, 0.4324, 0.7716], ["O", "4b", 0.1702, 0.3724, 0.0657], ["O", "4b", 0.1775, 0.1313, 0.0736], ["O", "4b", 0.1871, 0.1597, 0.757], ["O", "4b", 0.1987, 0.3351, 0.7782], ["O", "4b", 0.2104, 0.253, 0.1927], ["O", "4b", 0.2682, 0.4249, 0.4051], ["O", "4b", 0.2833, 0.194, 0.5181], ["O", "4b", 0.2941, 0.3165, 0.5463], ["O", "4b", 0.3164, 0.0819, 0.6386], ["O", "4b", 0.3619, 0.2528, 0.8708], ["O", "4b", 0.3859, 0.1719, 0.2903], ["O", "4b", 0.3878, 0.3425, 0.307], ["O", "4b", 0.4061, 0.373, -0.0004], ["O", "4b", 0.411, 0.1276, 0.0058], ["O", "4b", 0.442, 0.0664, 0.2912]], "relaxed_in": "r²SCAN+U (U = 1 eV on V)", "starting_structure": "a calculated one from the Materials Project"}, "values": {"sites": {"Ba1": {"Vzz_1e21_V_per_m2": -9.35, "asymmetry": 0.22, "isotope": "137Ba", "quadrupole_coupling_size_MHz": 53.4, "highest_NQR_line_MHz": 26.9}, "Ba2": {"Vzz_1e21_V_per_m2": 5.23, "asymmetry": 0.19, "isotope": "137Ba", "quadrupole_coupling_size_MHz": 29.9, "highest_NQR_line_MHz": 15.0}, "Ba3": {"Vzz_1e21_V_per_m2": 10.9, "asymmetry": 0.78, "isotope": "137Ba", "quadrupole_coupling_size_MHz": 62.3, "highest_NQR_line_MHz": 34.1}, "V1": {"Vzz_1e21_V_per_m2": -5.07, "asymmetry": 0.02, "Vzz_axis": "at 46° to its shortest bond (to O)", "isotope": "51V", "quadrupole_coupling_size_MHz": 6.37, "highest_NQR_line_MHz": 1.37}, "V2": {"Vzz_1e21_V_per_m2": -3.21, "asymmetry": 0.39, "Vzz_axis": "at 46° to its shortest bond (to O)", "isotope": "51V", "quadrupole_coupling_size_MHz": 4.04, "highest_NQR_line_MHz": 0.852}, "V3": {"Vzz_1e21_V_per_m2": -6.64, "asymmetry": 0.24, "Vzz_axis": "towards a neighbouring O", "isotope": "51V", "quadrupole_coupling_size_MHz": 8.35, "highest_NQR_line_MHz": 1.78}, "V4": {"Vzz_1e21_V_per_m2": 3.31, "asymmetry": 0.42, "Vzz_axis": "at 87° to its shortest bond (to O)", "isotope": "51V", "quadrupole_coupling_size_MHz": 4.16, "highest_NQR_line_MHz": 0.875}, "V5": {"Vzz_1e21_V_per_m2": 7.32, "asymmetry": 0.42, "Vzz_axis": "towards a neighbouring O", "isotope": "51V", "quadrupole_coupling_size_MHz": 9.21, "highest_NQR_line_MHz": 1.94}, "V6": {"Vzz_1e21_V_per_m2": -2.97, "asymmetry": 0.36, "Vzz_axis": "towards a neighbouring O", "isotope": "51V", "quadrupole_coupling_size_MHz": 3.73, "highest_NQR_line_MHz": 0.789}, "P1": {"Vzz_1e21_V_per_m2": -3.39, "asymmetry": 0.71}, "P2": {"Vzz_1e21_V_per_m2": -1.16, "asymmetry": 0.7}, "P3": {"Vzz_1e21_V_per_m2": -1.32, "asymmetry": 0.13}, "P4": {"Vzz_1e21_V_per_m2": -3.48, "asymmetry": 0.38}, "O1": {"Vzz_1e21_V_per_m2": -3.86, "asymmetry": 0.17, "isotope": "17O", "quadrupole_coupling_size_MHz": 2.39, "highest_NQR_line_MHz": 0.713}, "O2": {"Vzz_1e21_V_per_m2": -4.01, "asymmetry": 0.64, "isotope": "17O", "quadrupole_coupling_size_MHz": 2.48, "highest_NQR_line_MHz": 0.697}, "O3": {"Vzz_1e21_V_per_m2": -3.68, "asymmetry": 0.68, "isotope": "17O", "quadrupole_coupling_size_MHz": 2.28, "highest_NQR_line_MHz": 0.636}, "O4": {"Vzz_1e21_V_per_m2": -3.73, "asymmetry": 0.93, "isotope": "17O", "quadrupole_coupling_size_MHz": 2.31, "highest_NQR_line_MHz": 0.619}, "O5": {"Vzz_1e21_V_per_m2": 9.27, "asymmetry": 0.35, "isotope": "17O", "quadrupole_coupling_size_MHz": 5.74, "highest_NQR_line_MHz": 1.68}, "O6": {"Vzz_1e21_V_per_m2": 9.17, "asymmetry": 0.37, "isotope": "17O", "quadrupole_coupling_size_MHz": 5.67, "highest_NQR_line_MHz": 1.66}, "O7": {"Vzz_1e21_V_per_m2": 8.03, "asymmetry": 0.08, "isotope": "17O", "quadrupole_coupling_size_MHz": 4.97, "highest_NQR_line_MHz": 1.49}, "O8": {"Vzz_1e21_V_per_m2": 9.71, "asymmetry": 0.34, "isotope": "17O", "quadrupole_coupling_size_MHz": 6.01, "highest_NQR_line_MHz": 1.76}, "O9": {"Vzz_1e21_V_per_m2": 8.01, "asymmetry": 0.18, "isotope": "17O", "quadrupole_coupling_size_MHz": 4.96, "highest_NQR_line_MHz": 1.48}, "O10": {"Vzz_1e21_V_per_m2": 10.1, "asymmetry": 0.32, "isotope": "17O", "quadrupole_coupling_size_MHz": 6.26, "highest_NQR_line_MHz": 1.84}, "O11": {"Vzz_1e21_V_per_m2": 9.41, "asymmetry": 0.44, "isotope": "17O", "quadrupole_coupling_size_MHz": 5.83, "highest_NQR_line_MHz": 1.69}, "O12": {"Vzz_1e21_V_per_m2": 10.7, "asymmetry": 0.23, "isotope": "17O", "quadrupole_coupling_size_MHz": 6.65, "highest_NQR_line_MHz": 1.97}, "O13": {"Vzz_1e21_V_per_m2": 9.65, "asymmetry": 0.23, "isotope": "17O", "quadrupole_coupling_size_MHz": 5.97, "highest_NQR_line_MHz": 1.77}, "O14": {"Vzz_1e21_V_per_m2": 9.29, "asymmetry": 0.31, "isotope": "17O", "quadrupole_coupling_size_MHz": 5.75, "highest_NQR_line_MHz": 1.69}, "O15": {"Vzz_1e21_V_per_m2": 10.1, "asymmetry": 0.24, "isotope": "17O", "quadrupole_coupling_size_MHz": 6.23, "highest_NQR_line_MHz": 1.85}, "O16": {"Vzz_1e21_V_per_m2": -1.96, "asymmetry": 0.66, "isotope": "17O", "quadrupole_coupling_size_MHz": 1.21, "highest_NQR_line_MHz": 0.339}, "O17": {"Vzz_1e21_V_per_m2": 1.91, "asymmetry": 0.76, "isotope": "17O", "quadrupole_coupling_size_MHz": 1.18, "highest_NQR_line_MHz": 0.325}, "O18": {"Vzz_1e21_V_per_m2": -3.82, "asymmetry": 0.24, "isotope": "17O", "quadrupole_coupling_size_MHz": 2.37, "highest_NQR_line_MHz": 0.702}, "O19": {"Vzz_1e21_V_per_m2": 4.32, "asymmetry": 0.85, "isotope": "17O", "quadrupole_coupling_size_MHz": 2.67, "highest_NQR_line_MHz": 0.725}, "O20": {"Vzz_1e21_V_per_m2": 1.0, "asymmetry": 0.84, "isotope": "17O", "quadrupole_coupling_size_MHz": 0.62, "highest_NQR_line_MHz": 0.168}, "O21": {"Vzz_1e21_V_per_m2": -1.21, "asymmetry": 0.27, "isotope": "17O", "quadrupole_coupling_size_MHz": 0.75, "highest_NQR_line_MHz": 0.222}, "O22": {"Vzz_1e21_V_per_m2": 10.0, "asymmetry": 0.32, "isotope": "17O", "quadrupole_coupling_size_MHz": 6.19, "highest_NQR_line_MHz": 1.82}, "O23": {"Vzz_1e21_V_per_m2": 9.79, "asymmetry": 0.39, "isotope": "17O", "quadrupole_coupling_size_MHz": 6.06, "highest_NQR_line_MHz": 1.77}, "O24": {"Vzz_1e21_V_per_m2": 9.53, "asymmetry": 0.38, "isotope": "17O", "quadrupole_coupling_size_MHz": 5.9, "highest_NQR_line_MHz": 1.72}, "O25": {"Vzz_1e21_V_per_m2": 10.3, "asymmetry": 0.04, "isotope": "17O", "quadrupole_coupling_size_MHz": 6.41, "highest_NQR_line_MHz": 1.92}, "O26": {"Vzz_1e21_V_per_m2": 9.83, "asymmetry": 0.37, "isotope": "17O", "quadrupole_coupling_size_MHz": 6.08, "highest_NQR_line_MHz": 1.78}}}, "ground_state": {"method": "r²SCAN+U", "program": "dft", "energy_above_hull_meV_per_atom": 12, "magnetic_order": "ferromagnetic", "kind_of_order_is_decided_in_this_method": false}, "notes_on_the_results": {"notes": ["By Löwdin's projections, V1's d orbitals hold 3.23 electrons, and dxy + dx²−y² − (dxz + dyz)/2 − dz² is −0.28, with z along the axis of Vzz; V3's d orbitals hold 3.20 electrons, and dxy + dx²−y² − (dxz + dyz)/2 − dz² is −0.02, with z along the axis of Vzz; V5's d orbitals hold 3.22 electrons, and dxy + dx²−y² − (dxz + dyz)/2 − dz² is +0.20, with z along the axis of Vzz. These counts move charge from anions to cations, so they compare only between sites with like neighbours, and to about 0.03 electron. A positive imbalance makes Vzz more positive, but uneven p orbitals, which aren't counted, often outweigh it.", "Where the asymmetry is near 1, Vzz's sign and axis say little.", "The remaining notes are on the crystal's structure and ground state.", "The magnetic order is undecided, since the lowest states are too close to rank with confidence.", "The electrons with a U may settle in several states, and this is the lowest that a search found in this cell."]}, "run_times": {"this_property": ["r²SCAN+U single point with electric field gradients (70 atoms, 45 k-points, spin-polarised): 4.8 min on 16 vCPUs (AMD EPYC).", "r²SCAN+U single point (70 atoms, 45 k-points, spin-polarised): 5.1 min on 16 vCPUs (AMD EPYC).", "Together these used 2.6 vCPU-hours."]}}